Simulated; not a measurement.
{"series": "the step X–H + H′₂ → X–H′ + HH′ (X is the site's own atom), at the dangling bonds in a stack of SiO₂ on Si(001)", "what_changes": "the site", "about": "These values are gathered from the members' own records, and the series may have further members that aren't given here. A pair of members is compared in the methods that have both. The methods disagree on it if two put it in opposite orders, each by more than any stated margin, and it's otherwise too close to tell if one is within that margin. Signs are counted likewise. A percentage is null where the mean size is within the margin. Agreement between methods doesn't show that they're right.", "quantities": [{"quantity": "the barrier from the start, in eV", "methods_and_checks": ["Plane-wave PAW DFT, with waves that fade out about a cutoff of 510 eV and end at 561, the one k-point (¼, ¼, ¼) and 0.01 eV of Gaussian smearing. A learned potential proposed each route, and r²SCAN and HSE06 each relaxed its ends and its elastic band, unless a member's note says otherwise. The other hybrids are single points on HSE06's path, and the other functionals on r²SCAN's. Each member has its own lowest route, so the partner atoms can differ, as well as what the series changes. A route has a start and an end. Each is this route's own local minimum, with the reactants or the products side by side, and their lowest form can lie well under it. Against 10 measured activation energies of H₂'s reaction with dangling bonds and of the H's loss, with zero-point terms, HSE06 was 0.35 eV off on average (16% of their size). That missed our marks, but beat predicting no change between like cases. The others' mean misses were: HISS 0.36 eV (17%), r²SCAN 0.39 eV (18%). At the Si and Ge of a channel, its barriers counted from H₂ in the gas were on average 0.33 eV too low (21%), and its energies to free an H atom 0.48 eV too high (18%). Some of the measured barriers count from H₂ dissolved in the oxide, which could move that first error by 0.1 eV (6%) either way. Those are all in Si, SiGe, SiC or SiO₂, and no other material's, passivant's or step's energy was checked."], "members": [{"member": "a dangling bond on O, backed by one Si, at H141, 3.8 Å into the amorphous SiO₂ from interface 1, Si(001) under SiO₂", "note": "In r²SCAN another route's start, with the reactants placed otherwise, lies 0.10 eV under this one's, so the barrier from there is that much higher.", "HSE06": 2.79, "HISS": 3.01, "r²SCAN": 2.73, "r²SCAN+rVV10": 2.72, "RPBE": 2.6}, {"member": "a dangling bond on Si, backed by three Si (a centre of the Pb family), at H132, 0.9 Å into the Si from interface 1, Si(001) under SiO₂", "HSE06": 2.66, "HISS": 2.85, "r²SCAN": 2.64, "r²SCAN+rVV10": 2.64, "RPBE": 2.55}, {"member": "a dangling bond on Si, backed by three Si (a model of the Pb1 centre), at H136, 0.6 Å into the Si from interface 2, Si(001) under SiO₂", "HSE06": 2.53, "HISS": 2.72, "r²SCAN": 2.51, "r²SCAN+rVV10": 2.5, "RPBE": 2.38}, {"member": "a dangling bond on Si, backed by two Si and one O, at H133, 1.2 Å into the Si from interface 1, Si(001) under SiO₂", "HSE06": 2.09, "HISS": 2.23, "r²SCAN": 2.07, "r²SCAN+rVV10": 2.06, "RPBE": 2.15}], "agreement": {"margin": 0.05, "all methods": {"on_each_member's_sign": {"agree": 4, "disagree": 0}, "on_each_pair's_order": {"agree": 5, "disagree": 0, "too_close_to_tell": 1}}, "HISS against HSE06": {"on_each_member's_sign": {"agree": 4, "disagree": 0}, "on_each_pair's_order": {"agree": 6, "disagree": 0}, "mean_difference": 0.185, "mean_absolute_difference_as_percent_of_the_mean_size": 7.3, "mean_absolute_difference_in_changes_between_members_as_percent_of_their_mean_size": 10.8}, "r²SCAN against HSE06": {"on_each_member's_sign": {"agree": 4, "disagree": 0}, "on_each_pair's_order": {"agree": 6, "disagree": 0}, "mean_difference": -0.03, "mean_absolute_difference_as_percent_of_the_mean_size": 1.2, "mean_absolute_difference_in_changes_between_members_as_percent_of_their_mean_size": 5.4}, "r²SCAN+rVV10 against HSE06": {"on_each_member's_sign": {"agree": 4, "disagree": 0}, "on_each_pair's_order": {"agree": 6, "disagree": 0}, "mean_difference": -0.0375, "mean_absolute_difference_as_percent_of_the_mean_size": 1.5, "mean_absolute_difference_in_changes_between_members_as_percent_of_their_mean_size": 6.7}, "RPBE against HSE06": {"on_each_member's_sign": {"agree": 4, "disagree": 0}, "on_each_pair's_order": {"agree": 5, "disagree": 0, "too_close_to_tell": 1}, "mean_difference": -0.0975, "mean_absolute_difference_as_percent_of_the_mean_size": 5.1, "mean_absolute_difference_in_changes_between_members_as_percent_of_their_mean_size": 35.4}}}, {"quantity": "the reverse barrier, in eV", "methods_and_checks": ["Plane-wave PAW DFT, with waves that fade out about a cutoff of 510 eV and end at 561, the one k-point (¼, ¼, ¼) and 0.01 eV of Gaussian smearing. A learned potential proposed each route, and r²SCAN and HSE06 each relaxed its ends and its elastic band, unless a member's note says otherwise. The other hybrids are single points on HSE06's path, and the other functionals on r²SCAN's. Each member has its own lowest route, so the partner atoms can differ, as well as what the series changes. A route has a start and an end. Each is this route's own local minimum, with the reactants or the products side by side, and their lowest form can lie well under it. Against 10 measured activation energies of H₂'s reaction with dangling bonds and of the H's loss, with zero-point terms, HSE06 was 0.35 eV off on average (16% of their size). That missed our marks, but beat predicting no change between like cases. The others' mean misses were: HISS 0.36 eV (17%), r²SCAN 0.39 eV (18%). At the Si and Ge of a channel, its barriers counted from H₂ in the gas were on average 0.33 eV too low (21%), and its energies to free an H atom 0.48 eV too high (18%). Some of the measured barriers count from H₂ dissolved in the oxide, which could move that first error by 0.1 eV (6%) either way. Those are all in Si, SiGe, SiC or SiO₂, and no other material's, passivant's or step's energy was checked."], "members": [{"member": "a dangling bond on O, backed by one Si, at H141, 3.8 Å into the amorphous SiO₂ from interface 1, Si(001) under SiO₂", "note": "In r²SCAN another route's start, with the reactants placed otherwise, lies 0.10 eV under this one's, so the barrier from there is that much higher.", "HSE06": 2.88, "HISS": 3.08, "r²SCAN": 2.8, "r²SCAN+rVV10": 2.78, "RPBE": 2.79}, {"member": "a dangling bond on Si, backed by three Si (a centre of the Pb family), at H132, 0.9 Å into the Si from interface 1, Si(001) under SiO₂", "HSE06": 2.52, "HISS": 2.73, "r²SCAN": 2.5, "r²SCAN+rVV10": 2.49, "RPBE": 2.37}, {"member": "a dangling bond on Si, backed by three Si (a model of the Pb1 centre), at H136, 0.6 Å into the Si from interface 2, Si(001) under SiO₂", "HSE06": 2.72, "HISS": 2.9, "r²SCAN": 2.7, "r²SCAN+rVV10": 2.69, "RPBE": 2.59}, {"member": "a dangling bond on Si, backed by two Si and one O, at H133, 1.2 Å into the Si from interface 1, Si(001) under SiO₂", "HSE06": 1.53, "HISS": 1.69, "r²SCAN": 1.45, "r²SCAN+rVV10": 1.44, "RPBE": 1.34}], "agreement": {"margin": 0.05, "all methods": {"on_each_member's_sign": {"agree": 4, "disagree": 0}, "on_each_pair's_order": {"agree": 6, "disagree": 0}}, "HISS against HSE06": {"on_each_member's_sign": {"agree": 4, "disagree": 0}, "on_each_pair's_order": {"agree": 6, "disagree": 0}, "mean_difference": 0.187, "mean_absolute_difference_as_percent_of_the_mean_size": 7.8, "mean_absolute_difference_in_changes_between_members_as_percent_of_their_mean_size": 4.0}, "r²SCAN against HSE06": {"on_each_member's_sign": {"agree": 4, "disagree": 0}, "on_each_pair's_order": {"agree": 6, "disagree": 0}, "mean_difference": -0.05, "mean_absolute_difference_as_percent_of_the_mean_size": 2.1, "mean_absolute_difference_in_changes_between_members_as_percent_of_their_mean_size": 5.6}, "r²SCAN+rVV10 against HSE06": {"on_each_member's_sign": {"agree": 4, "disagree": 0}, "on_each_pair's_order": {"agree": 6, "disagree": 0}, "mean_difference": -0.0625, "mean_absolute_difference_as_percent_of_the_mean_size": 2.6, "mean_absolute_difference_in_changes_between_members_as_percent_of_their_mean_size": 6.4}, "RPBE against HSE06": {"on_each_member's_sign": {"agree": 4, "disagree": 0}, "on_each_pair's_order": {"agree": 6, "disagree": 0}, "mean_difference": -0.14, "mean_absolute_difference_as_percent_of_the_mean_size": 5.8, "mean_absolute_difference_in_changes_between_members_as_percent_of_their_mean_size": 7.5}}}, {"quantity": "the reaction energy, in eV", "methods_and_checks": ["Plane-wave PAW DFT, with waves that fade out about a cutoff of 510 eV and end at 561, the one k-point (¼, ¼, ¼) and 0.01 eV of Gaussian smearing. A learned potential proposed each route, and r²SCAN and HSE06 each relaxed its ends and its elastic band, unless a member's note says otherwise. The other hybrids are single points on HSE06's path, and the other functionals on r²SCAN's. Each member has its own lowest route, so the partner atoms can differ, as well as what the series changes. A route has a start and an end. Each is this route's own local minimum, with the reactants or the products side by side, and their lowest form can lie well under it. Against 10 measured activation energies of H₂'s reaction with dangling bonds and of the H's loss, with zero-point terms, HSE06 was 0.35 eV off on average (16% of their size). That missed our marks, but beat predicting no change between like cases. The others' mean misses were: HISS 0.36 eV (17%), r²SCAN 0.39 eV (18%). At the Si and Ge of a channel, its barriers counted from H₂ in the gas were on average 0.33 eV too low (21%), and its energies to free an H atom 0.48 eV too high (18%). Some of the measured barriers count from H₂ dissolved in the oxide, which could move that first error by 0.1 eV (6%) either way. Those are all in Si, SiGe, SiC or SiO₂, and no other material's, passivant's or step's energy was checked."], "members": [{"member": "a dangling bond on O, backed by one Si, at H141, 3.8 Å into the amorphous SiO₂ from interface 1, Si(001) under SiO₂", "note": "In r²SCAN another route's start, with the reactants placed otherwise, lies 0.10 eV under this one's, so the barrier from there is that much higher.", "HSE06": -0.09, "HISS": -0.07, "r²SCAN": -0.07, "r²SCAN+rVV10": -0.06, "RPBE": -0.19}, {"member": "a dangling bond on Si, backed by three Si (a centre of the Pb family), at H132, 0.9 Å into the Si from interface 1, Si(001) under SiO₂", "HSE06": 0.14, "HISS": 0.12, "r²SCAN": 0.14, "r²SCAN+rVV10": 0.15, "RPBE": 0.18}, {"member": "a dangling bond on Si, backed by three Si (a model of the Pb1 centre), at H136, 0.6 Å into the Si from interface 2, Si(001) under SiO₂", "HSE06": -0.18, "HISS": -0.18, "r²SCAN": -0.19, "r²SCAN+rVV10": -0.19, "RPBE": -0.21}, {"member": "a dangling bond on Si, backed by two Si and one O, at H133, 1.2 Å into the Si from interface 1, Si(001) under SiO₂", "HSE06": 0.56, "HISS": 0.54, "r²SCAN": 0.62, "r²SCAN+rVV10": 0.62, "RPBE": 0.81}], "agreement": {"margin": 0.05, "all methods": {"on_each_member's_sign": {"agree": 4, "disagree": 0}, "on_each_pair's_order": {"agree": 5, "disagree": 0, "too_close_to_tell": 1}}, "HISS against HSE06": {"on_each_member's_sign": {"agree": 4, "disagree": 0}, "on_each_pair's_order": {"agree": 6, "disagree": 0}, "mean_difference": -0.005, "mean_absolute_difference_as_percent_of_the_mean_size": 6.2, "mean_absolute_difference_in_changes_between_members_as_percent_of_their_mean_size": 5.7}, "r²SCAN against HSE06": {"on_each_member's_sign": {"agree": 4, "disagree": 0}, "on_each_pair's_order": {"agree": 6, "disagree": 0}, "mean_difference": 0.0175, "mean_absolute_difference_as_percent_of_the_mean_size": 9.3, "mean_absolute_difference_in_changes_between_members_as_percent_of_their_mean_size": 9.4}, "r²SCAN+rVV10 against HSE06": {"on_each_member's_sign": {"agree": 4, "disagree": 0}, "on_each_pair's_order": {"agree": 6, "disagree": 0}, "mean_difference": 0.0225, "mean_absolute_difference_as_percent_of_the_mean_size": 11.3, "mean_absolute_difference_in_changes_between_members_as_percent_of_their_mean_size": 9.4}, "RPBE against HSE06": {"on_each_member's_sign": {"agree": 4, "disagree": 0}, "on_each_pair's_order": {"agree": 5, "disagree": 0, "too_close_to_tell": 1}, "mean_difference": 0.04, "mean_absolute_difference_as_percent_of_the_mean_size": 43.3, "mean_absolute_difference_in_changes_between_members_as_percent_of_their_mean_size": 45.7}}}, {"quantity": "the top's height over the separated reactants, with the site neutral, any molecule in the gas and any carrier at the band edge of Si, in eV", "methods_and_checks": ["Plane-wave PAW DFT, with waves that fade out about a cutoff of 510 eV and end at 561, the one k-point (¼, ¼, ¼) and 0.01 eV of Gaussian smearing. A learned potential proposed each route, and r²SCAN and HSE06 each relaxed its ends and its elastic band, unless a member's note says otherwise. The other hybrids are single points on HSE06's path, and the other functionals on r²SCAN's. Each member has its own lowest route, so the partner atoms can differ, as well as what the series changes. A route has a start and an end. Each is this route's own local minimum, with the reactants or the products side by side, and their lowest form can lie well under it. Against 10 measured activation energies of H₂'s reaction with dangling bonds and of the H's loss, with zero-point terms, HSE06 was 0.35 eV off on average (16% of their size). That missed our marks, but beat predicting no change between like cases. The others' mean misses were: HISS 0.36 eV (17%), r²SCAN 0.39 eV (18%). At the Si and Ge of a channel, its barriers counted from H₂ in the gas were on average 0.33 eV too low (21%), and its energies to free an H atom 0.48 eV too high (18%). Some of the measured barriers count from H₂ dissolved in the oxide, which could move that first error by 0.1 eV (6%) either way. Those are all in Si, SiGe, SiC or SiO₂, and no other material's, passivant's or step's energy was checked."], "members": [{"member": "a dangling bond on O, backed by one Si, at H141, 3.8 Å into the amorphous SiO₂ from interface 1, Si(001) under SiO₂", "note": "In r²SCAN another route's start, with the reactants placed otherwise, lies 0.10 eV under this one's, so the barrier from there is that much higher.", "HSE06": 2.93, "HISS": 3.11, "r²SCAN": 2.81, "r²SCAN+rVV10": 2.7, "RPBE": 2.91}, {"member": "a dangling bond on Si, backed by three Si (a centre of the Pb family), at H132, 0.9 Å into the Si from interface 1, Si(001) under SiO₂", "HSE06": 2.83, "HISS": 2.98, "r²SCAN": 2.74, "r²SCAN+rVV10": 2.64, "RPBE": 2.94}, {"member": "a dangling bond on Si, backed by three Si (a model of the Pb1 centre), at H136, 0.6 Å into the Si from interface 2, Si(001) under SiO₂", "HSE06": 2.93, "HISS": 3.08, "r²SCAN": 2.85, "r²SCAN+rVV10": 2.75, "RPBE": 3.06}, {"member": "a dangling bond on Si, backed by two Si and one O, at H133, 1.2 Å into the Si from interface 1, Si(001) under SiO₂", "HSE06": 2.09, "HISS": 2.23, "r²SCAN": 2.04, "r²SCAN+rVV10": 1.95, "RPBE": 2.24}], "agreement": {"margin": 0.05, "all methods": {"on_each_member's_sign": {"agree": 4, "disagree": 0}, "on_each_pair's_order": {"agree": 4, "disagree": 0, "too_close_to_tell": 2}}, "HISS against HSE06": {"on_each_member's_sign": {"agree": 4, "disagree": 0}, "on_each_pair's_order": {"agree": 5, "disagree": 0, "too_close_to_tell": 1}, "mean_difference": 0.155, "mean_absolute_difference_as_percent_of_the_mean_size": 5.8, "mean_absolute_difference_in_changes_between_members_as_percent_of_their_mean_size": 4.6}, "r²SCAN against HSE06": {"on_each_member's_sign": {"agree": 4, "disagree": 0}, "on_each_pair's_order": {"agree": 5, "disagree": 0, "too_close_to_tell": 1}, "mean_difference": -0.085, "mean_absolute_difference_as_percent_of_the_mean_size": 3.2, "mean_absolute_difference_in_changes_between_members_as_percent_of_their_mean_size": 8.4}, "r²SCAN+rVV10 against HSE06": {"on_each_member's_sign": {"agree": 4, "disagree": 0}, "on_each_pair's_order": {"agree": 5, "disagree": 0, "too_close_to_tell": 1}, "mean_difference": -0.185, "mean_absolute_difference_as_percent_of_the_mean_size": 6.9, "mean_absolute_difference_in_changes_between_members_as_percent_of_their_mean_size": 10.7}, "RPBE against HSE06": {"on_each_member's_sign": {"agree": 4, "disagree": 0}, "on_each_pair's_order": {"agree": 4, "disagree": 0, "too_close_to_tell": 2}, "mean_difference": 0.0925, "mean_absolute_difference_as_percent_of_the_mean_size": 3.8, "mean_absolute_difference_in_changes_between_members_as_percent_of_their_mean_size": 20.2}}}]}